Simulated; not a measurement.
{"defect": "interstitial O", "place": "0.6 Å into the amorphous ZrO₂ from interface 1, amorphous ZrO₂ under amorphous SiO₂", "stack": "amorphous ZrO₂ on amorphous SiO₂", "series": ["interstitial O beside site 44 in a stack of amorphous HfO₂ on amorphous SiO₂, and in stacks of the same bonding, by the share of Zr among Hf and Zr"], "model": "The clean cell has 225 atoms and is 11.0 × 11.0 Å in the plane. It repeats 12 Å of amorphous ZrO₂ and 12 Å of amorphous SiO₂, with no vacuum. The periodic stack has 12 Å of amorphous ZrO₂ and 12 Å of amorphous SiO₂, with two abrupt interfaces and no hydrogen. Both glasses were melted and quenched together, with walls to keep their cations from mixing, on the learned potential NEP89, and then annealed on the learned potential PET-MAD, while a restraint kept the layers from polarising along the normal. This one was chosen from 12 that r²SCAN relaxed, by their energies, gaps, built-in fields and odd coordinations. It was made with Hf, of which Zr then replaced all. r²SCAN aged it by keeping whichever of 483 local disturbances lowered it, and relaxed its atoms and its period at a fixed area. It is one model of many possible local structures.", "method": "Plane-wave PAW DFT in our DFT code, with waves that fade out about a cutoff of 510 eV and end at 561, the one k-point (¼, ¼, ¼) and 0.01 eV of Gaussian smearing. The meta-GGA r²SCAN and the screened hybrid HSE06 each relaxed all the atoms, at a fixed lattice. The learned potential PET-MAD, which knows no charge, relaxed 122 starts near this site and proposed 32 forms. Rough neutral single points, and then the relaxed states' orbitals, suggested which charges could be stable with the Fermi level between about -0.8 and 6.7 eV on HSE06's scale below. No charge past ±4 was tried, nor past ±2 in a cell that differs from the clean one only by an O atom or an added H. r²SCAN relaxed the likeliest forms, and some that were built by rule, with the charge +2, +1, 0, −1 or −2. In each charge that it held, it also relaxed any new form among the lowest two that another learned potential found from those forms and 32 or more distortions. That search had two rounds, whose starts and forms are counted together, repeats included. The second had more and other distortions, and handed up to twice as many forms to r²SCAN. Where the added atom had taken a like atom's site, the atoms were numbered anew so that the interstitial comes last, if that centred the model of the images better or let a lower form at the same place count. HSE06 relaxed the lowest of them and further starts, with the charge +2, +1, 0, −1 or −2. Each charge's lowest state was then solved again, in every functional, with a free spin and a search for lower electronic states. A charge counts only if it stays at the defect. Its periodic images are removed by this study's own solution of Komsa and Pasquarello's model, with a Gaussian charge and a fitted dipole between layers of calculated permittivity, lined up at the far atoms. As a check, HSE06 relaxed each state again in a cell of twice the area, without that search. A layer's band edges are calculated apart, in the same functional on a k-mesh, and lined up by the potential at its inner atoms. They are the bulk material's, and lack a thin layer's confinement, though a monolayer's are those of the lone sheet. A crystal's have r²SCAN's shift from spin–orbit coupling, which nothing else has, and a glass's lie in the tails of its bands. No energy has vibrations or temperature.", "known_errors": "Against 10 measured levels of dangling bonds at Si and SiC under SiO₂, HSE06 was 0.58 eV off on average (28% of the gap). That failed our check, as it did no better between like cases than predicting no change. On Si its +1/0 levels were on average 0.31 eV too low (28%), and its 0/−1 levels 0.13 eV too high (12%). On SiC those of a C adatom over a second-layer C, which may not be the measured centre, were 2.01 eV too high (62%). Against 46 measured levels of main-group defects in bulk crystals, placed in the middle of such stacks' channels, HSE06 gave a value for 43, and was 0.13 eV off on average (7% of the gap). That missed our marks, but beat predicting no change between like cases. Against 24 measured levels of transition metals placed likewise, HSE06 was 0.18 eV off on average (13% of the gap). That passed our check. Against 9 measured levels in insulators, which are less surely assigned, HSE06 gave a value for 7, and was 0.54 eV off on average (8% of the insulator's calculated gap), mostly too low. That missed our marks, but beat predicting no change between like cases. Against 36 measured valence offsets at insulators, HSE06 was 0.73 eV off on average (36% of their size), mostly too low. That missed our marks, but beat predicting no change between like cases. HSE06's isotropic hyperfine couplings were a median of 22% from 9 measured ones. That missed our marks, but beat predicting no change between like cases. A 4×4 k-mesh moved r²SCAN's formation energies of seven defects by up to 0.03 eV (about 1%) in a stack on Si that is 12 Å wide, and a Si vacancy's by 0.18 eV (about 5%) in one of 11 Å. The search for forms had one round unless the method says two, and it can miss a lower one, above all in a glass. After one round, a harder search put some charge over 0.1 eV lower in r²SCAN in 18 of 70 random defects, by 0.55 eV on average (19% of those formation energies) and up to 1.3. After two, a third round did so in 8 of 50 others, by 0.47 eV on average (23% of those formation energies) and up to 1.0. A state with fewer than two unpaired electrons had our DFT code's light search for lower electronic states, and its standard one lowered none of 180 such states. In 139 defects, VASP's r²SCAN levels on the same structures differed by 0.02 eV on average (0.8% of the first layer's HSE06 gap).", "notes": ["In HSE06's charge −1 and −2 the atoms that have moved or rebonded reach nearly or right across the cell, so that form may need its own periodic images. ", "A level within about 1 eV of an edge of amorphous ZrO₂ may be that of a carrier which the glass traps by itself, beside the defect.", "In charge +2 it lies 0.5 Å into the amorphous SiO₂ from interface 1, amorphous ZrO₂ under amorphous SiO₂.", "In charge −1 it lies 2.2 Å into the amorphous ZrO₂ from interface 1, amorphous ZrO₂ under amorphous SiO₂.", "In charge −2 it lies 2.1 Å into the amorphous ZrO₂ from interface 1, amorphous ZrO₂ under amorphous SiO₂."], "conventions": "Edges, levels and orbitals count from each functional's own valence edge of amorphous ZrO₂, where that layer comes nearest to the defect. A formation energy has the Fermi level there, and exchanges atoms with O₂ molecules. Atoms keep their numbers in the clean stack. The near atoms' places count from the defect's centre, with z across the layers. Each is at its periodic image nearest that, so a bond may cross the cell's edge. An IAO charge is an atom's charge in our DFT code's intrinsic atomic orbitals. A distortion includes any shift of whole layers against each other, which so small a cell can exaggerate.", "band_edges_eV": {"HSE06": {"amorphous ZrO₂": {"valence": 0.0, "conduction": 5.06}, "amorphous SiO₂": {"valence": -0.77, "conduction": 6.7}}, "HISS": {"amorphous ZrO₂": {"valence": 0.0, "conduction": 5.85}, "amorphous SiO₂": {"valence": -0.88, "conduction": 7.66}}, "TASK": {"amorphous ZrO₂": {"valence": 0.0, "conduction": 4.67}, "amorphous SiO₂": {"valence": -0.77, "conduction": 7.73}}, "r²SCAN": {"amorphous ZrO₂": {"valence": 0.0, "conduction": 3.99}, "amorphous SiO₂": {"valence": -0.65, "conduction": 5.72}}}, "lowest held charges as the Fermi level rises through the gap of amorphous ZrO₂": {"HSE06": ["+2", "+1", "−2"], "HISS": ["+2", "+1", "0", "−2"], "TASK": ["+1", "−2"], "r²SCAN": ["+1", "−2"]}, "charge_transition_levels": [{"charges": "+2/+1", "eV": {"HSE06": 0.06, "HISS": 0.36, "TASK": -0.77, "r²SCAN": -0.77}, "against amorphous ZrO₂": {"in the gap": ["HSE06", "HISS"], "under the valence edge": ["TASK", "r²SCAN"]}, "in_HSE06": {"both_charges_can_be_the_lowest": true, "mass_weighted_distortion_angstrom_root_u": 18.2, "note": "The two charges differ in their bonds, so the distortion and any relaxation energy include that rebonding, which may have a barrier.", "from the edges of amorphous ZrO₂, eV": {"over_valence": 0.06, "under_conduction": 5.0}, "from the edges of amorphous SiO₂, eV": {"over_valence": 0.83, "under_conduction": 6.64}, "at the fixed atoms of charge +2": {"vertical_level_eV": 4.94, "relaxation_energy_eV": 4.88}, "eV in a cell of twice the area": 0.08}}, {"charges": "+1/0", "eV": {"HSE06": 1.6, "HISS": 2.12, "TASK": 0.86, "r²SCAN": 0.76}, "against amorphous ZrO₂": {"in the gap": ["HSE06", "HISS", "TASK", "r²SCAN"]}, "in_HSE06": {"both_charges_can_be_the_lowest": true, "mass_weighted_distortion_angstrom_root_u": 15.7, "note": "The two charges differ in their bonds, so the distortion and any relaxation energy include that rebonding, which may have a barrier.", "from the edges of amorphous ZrO₂, eV": {"over_valence": 1.6, "under_conduction": 3.46}, "from the edges of amorphous SiO₂, eV": {"over_valence": 2.37, "under_conduction": 5.1}, "at the fixed atoms of charge +1": {"vertical_level_eV": 3.46, "relaxation_energy_eV": 1.86}, "eV in a cell of twice the area": 1.56}}, {"charges": "+1/−2", "eV": {"HSE06": 1.6, "HISS": 2.16, "TASK": 0.83, "r²SCAN": 0.73}, "against amorphous ZrO₂": {"in the gap": ["HSE06", "HISS", "TASK", "r²SCAN"]}}, {"charges": "0/−1", "eV": {"HSE06": 2.16, "HISS": 2.87, "TASK": 1.42, "r²SCAN": 0.98}, "against amorphous ZrO₂": {"in the gap": ["HSE06", "HISS", "TASK", "r²SCAN"]}, "in_HSE06": {"both_charges_can_be_the_lowest": false, "mass_weighted_distortion_angstrom_root_u": 26.4, "note": "The two charges differ in their bonds, so the distortion and any relaxation energy include that rebonding, which may have a barrier.", "from the edges of amorphous ZrO₂, eV": {"over_valence": 2.16, "under_conduction": 2.91}, "from the edges of amorphous SiO₂, eV": {"over_valence": 2.93, "under_conduction": 4.55}}}, {"charges": "0/−2", "eV": {"HSE06": 1.6, "HISS": 2.18, "TASK": 0.81, "r²SCAN": 0.72}, "against amorphous ZrO₂": {"in the gap": ["HSE06", "HISS", "TASK", "r²SCAN"]}, "in_HSE06": {"both_charges_can_be_the_lowest": true, "mass_weighted_distortion_angstrom_root_u": 26.6, "note": "The two charges differ in their bonds, so the distortion and any relaxation energy include that rebonding, which may have a barrier.", "from the edges of amorphous ZrO₂, eV": {"over_valence": 1.6, "under_conduction": 3.46}, "from the edges of amorphous SiO₂, eV": {"over_valence": 2.37, "under_conduction": 5.1}}}, {"charges": "−1/−2", "eV": {"HSE06": 1.05, "HISS": 1.49, "TASK": 0.2, "r²SCAN": 0.45}, "against amorphous ZrO₂": {"in the gap": ["HSE06", "HISS", "TASK", "r²SCAN"]}, "in_HSE06": {"both_charges_can_be_the_lowest": false, "mass_weighted_distortion_angstrom_root_u": 3.6, "from the edges of amorphous ZrO₂, eV": {"over_valence": 1.05, "under_conduction": 4.01}, "from the edges of amorphous SiO₂, eV": {"over_valence": 1.82, "under_conduction": 5.66}, "at the fixed atoms of charge −1": {"vertical_level_eV": 2.41, "relaxation_energy_eV": 1.36}}}], "U = E(q+1) + E(q−1) − 2E(q), in eV, by q": {"+1": {"HSE06": 1.54, "HISS": 1.76, "TASK": 1.63, "r²SCAN": 1.53}, "0": {"HSE06": 0.56, "HISS": 0.75, "TASK": 0.56, "r²SCAN": 0.22}, "−1": {"HSE06": -1.11, "HISS": -1.38, "TASK": -1.22, "r²SCAN": -0.53}}, "charge_states": [{"charge": "+2", "formation_energy_eV": {"HSE06": -0.79, "HISS": -1.6, "r²SCAN": 0.7}, "in_HSE06": {"net_spin_moment_mu_B": 0, "atoms": [{"atom": "O226", "bonds_angstrom": {"O210": 1.414, "O44": 1.433}, "bond_angles_degrees": [103.0], "iao_charge": 0.02}, {"atom": "Zr40", "bonds_angstrom": {"O50": 1.94, "O46": 1.973, "O222": 2.043, "O198": 2.176, "O114": 2.2}, "iao_charge": 1.71, "iao_charge_in_the_clean_stack": 1.73}, {"atom": "O207", "bonds_angstrom": {"Si136": 1.646, "Zr36": 1.936}, "bond_angles_degrees": [142.1], "iao_charge": -0.81, "iao_charge_in_the_clean_stack": -0.92}], "new_bonds_angstrom": {"O44–O226": 1.43, "O210–O226": 1.41}, "broken_bonds_angstrom": {"Zr40–O207": 3.28}, "largest_move_of_a_host_atom_angstrom": {"within 5 Å": 0.62, "beyond": 0.59}, "included_correction_for_periodic_images_eV": 0.24, "near_atoms_angstrom": {"O210": [0.72, 0.08, -0.11], "O226": [0.8, -0.53, 1.17], "Zr1": [0.14, -1.08, -1.97], "O44": [1.22, 0.55, 2.01], "O215": [-1.46, 0.29, -1.96], "Zr36": [1.36, 2.07, 0.29], "O179": [-2.11, 1.57, 0.86], "O47": [-0.85, -2.54, -0.91], "O161": [-2.67, -0.96, 0.55], "O177": [-0.1, 2.89, -0.77], "Zr10": [-1.99, 2.04, -1.01], "Si126": [-2.98, 0.33, 1.47], "O79": [1.91, -0.33, -2.84], "O162": [3.37, 1.08, 0.74], "Si154": [2.95, 0.44, 2.17], "O43": [1.46, -2.84, -1.98], "O114": [2.47, 2.89, -1.19], "O207": [1.72, 3.16, 1.85], "Si136": [1.05, 3.64, 3.28], "Zr40": [3.82, 4.4, -0.34], "O222": [5.07, 2.83, -0.67], "O198": [2.2, 5.5, -1.3], "O46": [4.43, 5.02, 1.43], "O50": [5.0, 4.97, -1.77]}}, "change of HSE06's formation energy in a cell of twice the area, eV": 0.0, "higher_forms_without_the_electronic_search": {"HSE06": [{"eV_higher": 0.11, "net_spin_moment_mu_B": 0, "new_bonds_angstrom": {"Zr36–O88": 2.26, "Zr36–O179": 2.1, "Zr36–O226": 2.22, "O44–O210": 1.42, "O44–O226": 1.43, "Si154–O226": 1.74}, "broken_bonds_angstrom": {"Zr36–O114": 3.58, "Zr36–O162": 3.6, "Zr40–O207": 3.23, "O44–Si154": 2.54}}], "r²SCAN": [{"eV_higher": 0.1, "net_spin_moment_mu_B": 0, "new_bonds_angstrom": {"Zr14–O171": 2.67, "Zr35–O120": 2.57, "Zr36–O88": 2.27, "Zr36–O179": 2.1, "Zr36–O226": 2.23, "O44–O210": 1.44, "O44–O226": 1.47, "Si154–O226": 1.74}, "broken_bonds_angstrom": {"Zr36–O114": 3.57, "Zr36–O162": 3.56, "Zr40–O207": 3.2, "O44–Si154": 2.56}}, {"eV_higher": 0.4, "net_spin_moment_mu_B": 0, "new_bonds_angstrom": {"Zr1–O226": 2.23, "O210–O226": 1.33}}, {"eV_higher": 0.57, "net_spin_moment_mu_B": 0, "new_bonds_angstrom": {"Zr36–O88": 2.2, "Zr36–O179": 2.13, "O210–O226": 1.24}, "broken_bonds_angstrom": {"Zr36–O114": 3.71, "Zr36–O162": 3.68, "Zr36–O210": 3.99, "Zr40–O207": 3.14}}]}}, {"charge": "+1", "formation_energy_eV": {"HSE06": -0.73, "HISS": -1.24, "r²SCAN": -0.06}, "in_HSE06": {"net_spin_moment_mu_B": 1, "atoms": [{"atom": "O226", "bonds_angstrom": {"O210": 1.303, "Zr1": 2.252}, "bond_angles_degrees": [70.7], "iao_charge": -0.14}, {"atom": "O210", "bonds_angstrom": {"O226": 1.303, "Zr1": 2.197, "Zr36": 2.329}, "bond_angles_degrees": [75.3, 124.0, 154.0], "iao_charge": -0.24, "iao_charge_in_the_clean_stack": -0.73}, {"atom": "Zr36", "bonds_angstrom": {"O44": 1.935, "O177": 2.02, "O207": 2.055, "O179": 2.132, "O88": 2.231, "O210": 2.329}, "iao_charge": 1.69, "iao_charge_in_the_clean_stack": 1.61}, {"atom": "O114", "bonds_angstrom": {"Zr25": 2.077, "Zr3": 2.108, "Zr40": 2.124}, "bond_angles_degrees": [96.4, 110.6, 138.7], "iao_charge": -0.8, "iao_charge_in_the_clean_stack": -0.84}, {"atom": "O162", "bonds_angstrom": {"Si154": 1.613, "Zr24": 1.981}, "bond_angles_degrees": [136.5], "iao_charge": -0.86, "iao_charge_in_the_clean_stack": -0.87}, {"atom": "Zr40", "bonds_angstrom": {"O50": 1.992, "O46": 2.024, "O222": 2.041, "O114": 2.124, "O198": 2.185}, "iao_charge": 1.73, "iao_charge_in_the_clean_stack": 1.73}, {"atom": "O207", "bonds_angstrom": {"Si136": 1.623, "Zr36": 2.055}, "bond_angles_degrees": [101.5], "iao_charge": -0.89, "iao_charge_in_the_clean_stack": -0.92}], "new_bonds_angstrom": {"Zr1–O226": 2.25, "Zr36–O88": 2.23, "Zr36–O179": 2.13, "O210–O226": 1.3}, "broken_bonds_angstrom": {"Zr36–O114": 3.62, "Zr36–O162": 3.46, "Zr40–O207": 2.95}, "largest_move_of_a_host_atom_angstrom": {"within 5 Å": 1.35, "beyond": 0.34}, "hirshfeld_spins": {"O226": 0.59, "O210": 0.38}, "hyperfine_couplings_MHz": [{"atom": "O226", "isotope": "O-17", "isotropic": -47.8, "principal_values": [-263.9, 57.2, 63.3]}, {"atom": "O210", "isotope": "O-17", "isotropic": -39.8, "principal_values": [-181.5, 28.2, 33.8]}, {"atom": "Zr36", "isotope": "Zr-91", "isotropic": 4.3, "principal_values": [3.1, 4.7, 5.1]}, {"atom": "O47", "isotope": "O-17", "isotropic": -1.5, "principal_values": [-3.7, -0.5, -0.3]}], "localised_orbitals": [{"eV": 2.74, "spin": "down", "filling": 0.0, "share_on_the_near_atoms": 0.96, "largest_shares": {"O226": 0.55, "O210": 0.35}}], "included_correction_for_periodic_images_eV": 0.1, "near_atoms_angstrom": {"O210": [0.65, 0.29, -0.36], "O226": [1.22, -0.83, -0.02], "Zr1": [0.11, -1.11, -1.97], "Zr36": [0.22, 2.03, 1.12], "O179": [-1.82, 1.51, 0.77], "O215": [-1.49, 0.24, -2.06], "O44": [1.27, 0.77, 2.15], "O161": [-2.5, -0.99, 0.49], "O177": [-0.1, 2.84, -0.7], "O47": [-0.94, -2.64, -1.04], "Zr10": [-1.95, 2.1, -1.32], "Si126": [-2.84, 0.3, 1.35], "O79": [1.92, -0.43, -2.85], "Si154": [2.87, 0.61, 2.16], "O162": [3.55, 1.16, 0.8], "O43": [1.42, -2.99, -2.06], "O114": [2.54, 2.77, -1.55], "O207": [1.66, 3.39, 1.68], "O88": [-0.47, 3.23, 2.88], "Zr3": [2.87, 1.41, -3.12], "Zr25": [0.92, 3.74, -2.42], "Si136": [1.14, 3.83, 3.15], "Zr24": [5.21, 0.8, -0.22], "Zr40": [3.67, 4.12, -0.35], "O222": [5.13, 2.75, -0.73], "O198": [2.1, 5.39, -1.2], "O46": [4.38, 4.96, 1.35], "O50": [4.81, 4.89, -1.79]}}, "change of HSE06's formation energy in a cell of twice the area, eV": 0.02, "higher_forms_without_the_electronic_search": {"r²SCAN": [{"eV_higher": 0.31, "net_spin_moment_mu_B": 1, "new_bonds_angstrom": {"Zr36–O88": 2.27, "Zr36–O179": 2.15, "Zr36–O226": 2.24, "O210–O226": 1.33}, "broken_bonds_angstrom": {"Zr36–O114": 3.59, "Zr36–O162": 3.46}}, {"eV_higher": 0.39, "net_spin_moment_mu_B": 1, "new_bonds_angstrom": {"Zr36–O226": 2.27, "O210–O226": 1.35}}, {"eV_higher": 0.94, "net_spin_moment_mu_B": 1, "new_bonds_angstrom": {"O44–O226": 1.35}, "broken_bonds_angstrom": {"Zr40–O207": 2.92}}, {"eV_higher": 1.0, "net_spin_moment_mu_B": 1, "new_bonds_angstrom": {"Zr36–O226": 2.28, "O44–O226": 1.32}, "broken_bonds_angstrom": {"Zr36–O44": 2.98, "Zr40–O207": 3.07}}, {"eV_higher": 1.09, "net_spin_moment_mu_B": 1, "new_bonds_angstrom": {"Zr36–O88": 2.44, "Zr36–O179": 2.14, "Zr36–O226": 2.21, "O44–O226": 1.36, "Si154–O226": 1.75}, "broken_bonds_angstrom": {"Zr36–O114": 3.34, "Zr36–O162": 3.39, "O44–Si154": 2.71}}]}}, {"charge": "0", "formation_energy_eV": {"HSE06": 0.87, "HISS": 0.88, "r²SCAN": 0.7}, "in_HSE06": {"net_spin_moment_mu_B": 0, "atoms": [{"atom": "O226", "bonds_angstrom": {"O210": 1.459, "Zr36": 2.126, "Zr1": 2.163}, "bond_angles_degrees": [68.1, 70.0, 119.2], "iao_charge": -0.41}], "new_bonds_angstrom": {"Zr1–O226": 2.16, "Zr36–O226": 2.13, "O210–O226": 1.46}, "largest_move_of_a_host_atom_angstrom": {"within 5 Å": 0.67, "beyond": 0.14}, "localised_orbitals": [{"eV": 0.09, "spin": "both", "filling": 1.0, "share_on_the_near_atoms": 0.94, "largest_shares": {"O226": 0.42, "O210": 0.34}}], "included_correction_for_periodic_images_eV": 0.0, "near_atoms_angstrom": {"O226": [0.0, 0.0, 0.0], "O210": [1.37, -0.3, -0.41], "Zr36": [1.24, 1.7, 0.31], "Zr1": [0.07, -1.02, -1.9], "O215": [-1.61, 0.27, -2.07], "O44": [1.34, 1.01, 2.18], "O179": [-2.24, 1.58, 0.84], "O177": [-0.17, 2.77, -0.77], "O47": [-0.96, -2.59, -1.03], "O161": [-2.74, -0.97, 0.5], "Zr10": [-2.06, 2.01, -1.03], "Si126": [-3.06, 0.3, 1.44], "O79": [1.86, -0.39, -2.97], "O162": [3.4, 1.08, 0.77], "Si154": [2.88, 0.58, 2.25], "O114": [2.36, 2.63, -1.35], "O43": [1.41, -2.95, -2.1]}}, "change of HSE06's formation energy in a cell of twice the area, eV": -0.03, "higher_forms_without_the_electronic_search": {"HSE06": [{"eV_higher": 0.16, "net_spin_moment_mu_B": 0, "new_bonds_angstrom": {"Zr1–O226": 2.15, "Zr36–O88": 2.43, "Zr36–O179": 2.15, "Zr36–O226": 2.16, "O210–O226": 1.46}, "broken_bonds_angstrom": {"Zr36–O114": 3.51, "Zr36–O162": 3.39}}], "r²SCAN": [{"eV_higher": 0.11, "net_spin_moment_mu_B": 0, "new_bonds_angstrom": {"Zr1–O226": 2.17, "Zr36–O88": 2.4, "Zr36–O179": 2.15, "Zr36–O226": 2.16, "O210–O226": 1.49}, "broken_bonds_angstrom": {"Zr36–O114": 3.51, "Zr36–O162": 3.38}}, {"eV_higher": 0.15, "net_spin_moment_mu_B": 0, "new_bonds_angstrom": {"Zr1–O226": 2.09, "Zr6–O79": 2.19, "Zr14–O171": 2.55, "Zr20–O80": 2.28, "Zr35–O120": 2.5, "Zr36–O226": 2.19, "O44–Si136": 1.7, "O210–O226": 1.51}, "broken_bonds_angstrom": {"Zr1–O79": 3.11, "Si136–O207": 2.92}}, {"eV_higher": 0.21, "net_spin_moment_mu_B": 0, "new_bonds_angstrom": {"Zr1–O226": 2.05, "Zr36–O88": 2.31, "Zr36–O179": 2.15, "O210–O226": 1.47}, "broken_bonds_angstrom": {"Zr36–O114": 3.52, "Zr36–O162": 3.37}}, {"eV_higher": 0.47, "net_spin_moment_mu_B": 0, "new_bonds_angstrom": {"Zr1–O226": 2.06, "O210–O226": 1.46}}, {"eV_higher": 0.56, "net_spin_moment_mu_B": 0, "new_bonds_angstrom": {"Zr3–O210": 2.25, "Zr6–O79": 2.39, "Zr36–O226": 2.05, "O44–O226": 1.49}}, {"eV_higher": 0.77, "net_spin_moment_mu_B": 2, "new_bonds_angstrom": {"Zr1–O226": 2.13, "Zr3–O226": 2.18, "Zr6–O79": 2.16, "Zr8–O71": 2.39, "Zr9–O64": 2.4, "Zr9–O100": 2.75, "Zr10–O210": 2.28, "Zr14–O171": 2.35, "Zr19–O76": 2.63, "Zr20–O80": 2.17, "Zr35–O120": 2.26, "Zr36–O226": 2.21, "Zr40–O209": 2.33, "O44–Si136": 1.87}, "broken_bonds_angstrom": {"Zr1–O79": 3.3, "Zr6–O80": 3.36, "Zr9–O204": 3.03, "Zr10–O220": 3.16, "Zr11–O65": 3.16, "Zr17–O78": 3.03, "Zr20–O222": 3.63, "Zr24–O195": 3.17}}, {"eV_higher": 0.83, "net_spin_moment_mu_B": 0, "new_bonds_angstrom": {"Zr36–O88": 2.56, "Zr36–O179": 2.21, "Zr36–O226": 2.13, "O44–O226": 1.47, "Si154–O226": 1.69}, "broken_bonds_angstrom": {"Zr36–O114": 3.29, "Zr36–O162": 3.2, "O44–Si154": 2.76}}, {"eV_higher": 1.12, "net_spin_moment_mu_B": 0, "new_bonds_angstrom": {"Zr36–O226": 2.07, "O44–O226": 1.47}}]}}, {"charge": "−1", "formation_energy_eV": {"HSE06": 3.03, "HISS": 3.76, "r²SCAN": 1.68}, "in_HSE06": {"net_spin_moment_mu_B": 1, "atoms": [{"atom": "O226", "bonds_angstrom": {"Zr36": 2.059, "Zr1": 2.075, "Zr3": 2.08}, "bond_angles_degrees": [105.6, 111.9, 140.5], "iao_charge": -0.76}, {"atom": "O97", "bonds_angstrom": {"Zr2": 2.122, "Zr30": 2.205, "Zr29": 2.208}, "bond_angles_degrees": [97.3, 102.9, 139.6], "iao_charge": -0.55, "iao_charge_in_the_clean_stack": -0.76}, {"atom": "O78", "bonds_angstrom": {"Zr25": 2.032, "Zr3": 2.097}, "bond_angles_degrees": [104.4], "iao_charge": -0.7, "iao_charge_in_the_clean_stack": -0.79}, {"atom": "Zr1", "bonds_angstrom": {"O215": 2.016, "O226": 2.075, "O224": 2.079, "O210": 2.108, "O47": 2.16, "O43": 2.282}, "iao_charge": 1.65, "iao_charge_in_the_clean_stack": 1.63}, {"atom": "O79", "bonds_angstrom": {"Zr6": 2.048, "Zr3": 2.06, "Zr35": 2.072}, "bond_angles_degrees": [107.1, 110.4, 128.2], "iao_charge": -0.75, "iao_charge_in_the_clean_stack": -0.76}, {"atom": "Zr6", "bonds_angstrom": {"O79": 2.048, "O107": 2.09, "O77": 2.118, "O98": 2.124, "O119": 2.142, "O191": 2.321, "O171": 2.324}, "iao_charge": 1.61, "iao_charge_in_the_clean_stack": 1.64}, {"atom": "O80", "bonds_angstrom": {"Zr24": 2.048, "Zr3": 2.06, "Zr20": 2.168}, "bond_angles_degrees": [114.2, 118.6, 122.2], "iao_charge": -0.79, "iao_charge_in_the_clean_stack": -0.82}, {"atom": "Zr9", "bonds_angstrom": {"O160": 2.015, "O163": 2.059, "O113": 2.121, "O56": 2.142, "O184": 2.174, "O64": 2.38, "O100": 2.798}, "iao_charge": 1.64, "iao_charge_in_the_clean_stack": 1.62}], "new_bonds_angstrom": {"Zr1–O226": 2.08, "Zr3–O226": 2.08, "Zr6–O79": 2.05, "Zr8–O71": 2.39, "Zr9–O64": 2.38, "Zr9–O100": 2.8, "Zr10–O210": 2.24, "Zr14–O171": 2.32, "Zr19–O76": 2.71, "Zr20–O80": 2.17, "Zr35–O120": 2.27, "Zr36–O226": 2.06, "Zr40–O209": 2.37, "O44–Si136": 1.86}, "broken_bonds_angstrom": {"Zr1–O79": 3.41, "Zr6–O80": 3.35, "Zr9–O204": 3.06, "Zr10–O220": 3.22, "Zr11–O65": 3.24, "Zr17–O78": 3.01, "Zr20–O222": 3.56, "Zr24–O195": 3.2, "Zr35–O43": 3.23}, "largest_move_of_a_host_atom_angstrom": {"within 5 Å": 1.4, "beyond": 0.95}, "hirshfeld_spins": {"O97": 0.56, "O78": 0.3}, "hyperfine_couplings_MHz": [{"atom": "O97", "isotope": "O-17", "isotropic": -90.5, "principal_values": [-286.7, 7.3, 7.8]}, {"atom": "O78", "isotope": "O-17", "isotropic": -91.9, "principal_values": [-194.8, -41.1, -39.6]}, {"atom": "O105", "isotope": "O-17", "isotropic": -14.3, "principal_values": [-34.5, -4.2, -4.0]}, {"atom": "Zr25", "isotope": "Zr-91", "isotropic": -1.8, "principal_values": [-6.2, 0.2, 0.5]}], "localised_orbitals": [{"eV": 2.42, "spin": "down", "filling": 0.0, "share_on_the_near_atoms": 0.33, "largest_shares": {"O97": 0.48, "O78": 0.26}}], "included_correction_for_periodic_images_eV": -0.02, "near_atoms_angstrom": {"O210": [-0.25, 0.49, -0.05], "Zr1": [0.19, -0.83, -1.63], "Zr36": [1.24, 1.82, 0.02], "O226": [1.66, 0.63, -1.6], "O215": [-1.57, 0.03, -2.11], "Zr10": [-1.86, 1.79, -0.91], "O47": [-0.9, -2.52, -0.85], "O44": [1.14, 1.44, 2.34], "O161": [-2.89, -0.85, 0.5], "O162": [2.96, 0.6, 0.86], "O177": [-0.13, 2.99, -1.01], "O179": [-2.51, 1.74, 0.9], "Si154": [2.41, 0.46, 2.4], "Si126": [-3.17, 0.39, 1.5], "O43": [1.46, -2.72, -1.75], "O224": [0.45, -0.78, -3.69], "O114": [2.45, 3.03, -1.39], "O79": [3.34, -0.54, -2.9], "Zr3": [3.08, 1.51, -2.85], "O77": [-3.89, -1.38, -2.16], "O78": [1.52, 2.5, -3.85], "Zr25": [0.99, 3.99, -2.58], "Zr24": [4.85, 1.07, 0.25], "O191": [4.96, -1.02, -0.44], "Zr35": [2.25, -1.25, -4.52], "O80": [4.8, 1.6, -1.73], "O160": [1.33, -3.21, -4.45], "O100": [-0.11, -5.1, -2.48], "O98": [4.17, -3.37, -1.94], "Zr6": [5.07, -1.6, -2.69], "Zr20": [-4.74, 3.03, -2.46], "O171": [3.77, -2.53, -4.37], "O107": [-5.21, -0.23, -4.09], "O184": [-0.78, -2.86, -6.26], "O119": [-4.91, -3.18, -3.72], "Zr9": [0.07, -4.57, -5.22], "O97": [2.21, 3.02, -5.87], "O163": [-1.81, -5.01, -4.5], "O64": [1.88, 5.24, -4.24], "Zr2": [2.05, 1.11, -6.78], "O56": [0.01, 4.39, -5.88], "Zr30": [3.77, 4.4, -5.14], "O113": [0.98, -4.7, -7.14], "Zr29": [1.23, 4.18, -7.47]}}, "higher_forms_without_the_electronic_search": {"HSE06": [{"eV_higher": 0.15, "net_spin_moment_mu_B": 1, "new_bonds_angstrom": {"Zr1–O44": 2.17, "Zr3–O210": 2.14, "Zr6–O79": 2.07, "Zr9–O64": 2.76, "Zr14–O171": 2.42, "Zr20–O80": 2.2, "Zr35–O120": 2.41, "Zr36–O226": 2.48, "Si136–O226": 1.69, "Si154–O226": 1.67}, "broken_bonds_angstrom": {"Zr1–O79": 3.19, "Zr20–O69": 2.83, "Zr35–O43": 3.16, "O44–Si154": 3.11, "Si136–O207": 2.87}}, {"eV_higher": 0.21, "net_spin_moment_mu_B": 1, "new_bonds_angstrom": {"Zr1–O226": 2.07, "Zr3–O226": 2.13, "Zr6–O79": 2.09, "Zr14–O171": 2.61, "Zr20–O80": 2.21, "Zr35–O120": 2.47, "Zr36–O226": 2.07, "O44–Si136": 1.93}, "broken_bonds_angstrom": {"Zr1–O79": 3.18}}], "r²SCAN": [{"eV_higher": 0.32, "net_spin_moment_mu_B": 1, "new_bonds_angstrom": {"Zr1–O44": 2.16, "Zr3–O210": 2.15, "Zr6–O79": 2.07, "Zr9–O64": 2.68, "Zr14–O171": 2.39, "Zr20–O80": 2.21, "Zr35–O120": 2.37, "Zr36–O226": 2.48, "Si136–O226": 1.69, "Si154–O226": 1.67}, "broken_bonds_angstrom": {"Zr1–O79": 3.19, "O44–Si154": 3.1, "Si136–O207": 2.87}}, {"eV_higher": 0.37, "net_spin_moment_mu_B": 1, "new_bonds_angstrom": {"Zr1–O226": 2.07, "Zr3–O226": 2.14, "Zr6–O79": 2.09, "Zr14–O171": 2.51, "Zr20–O80": 2.21, "Zr35–O120": 2.39, "Zr36–O226": 2.08, "O44–Si136": 1.91}, "broken_bonds_angstrom": {"Zr1–O79": 3.19}}]}}, {"charge": "−2", "formation_energy_eV": {"HSE06": 4.07, "HISS": 5.25, "r²SCAN": 2.13}, "in_HSE06": {"net_spin_moment_mu_B": 0, "atoms": [{"atom": "O226", "bonds_angstrom": {"Zr36": 2.048, "Zr1": 2.064, "Zr3": 2.102}, "bond_angles_degrees": [106.4, 111.1, 136.3], "iao_charge": -0.76}, {"atom": "Zr1", "bonds_angstrom": {"O215": 2.029, "O226": 2.064, "O224": 2.077, "O210": 2.125, "O47": 2.166, "O43": 2.259}, "iao_charge": 1.65, "iao_charge_in_the_clean_stack": 1.63}, {"atom": "O79", "bonds_angstrom": {"Zr6": 2.047, "Zr3": 2.067, "Zr35": 2.068}, "bond_angles_degrees": [107.6, 110.2, 129.5], "iao_charge": -0.75, "iao_charge_in_the_clean_stack": -0.76}, {"atom": "Zr6", "bonds_angstrom": {"O79": 2.047, "O107": 2.085, "O98": 2.124, "O77": 2.125, "O119": 2.147, "O171": 2.305, "O191": 2.349}, "iao_charge": 1.61, "iao_charge_in_the_clean_stack": 1.64}, {"atom": "O80", "bonds_angstrom": {"Zr24": 2.036, "Zr3": 2.094, "Zr20": 2.143}, "bond_angles_degrees": [114.7, 119.9, 120.7], "iao_charge": -0.8, "iao_charge_in_the_clean_stack": -0.82}, {"atom": "Zr9", "bonds_angstrom": {"O160": 2.024, "O163": 2.067, "O56": 2.11, "O113": 2.141, "O184": 2.165, "O64": 2.375, "O100": 2.802}, "iao_charge": 1.64, "iao_charge_in_the_clean_stack": 1.62}, {"atom": "O204", "bonds_angstrom": {"Zr12": 1.968, "Zr13": 2.001}, "bond_angles_degrees": [138.8], "iao_charge": -0.77, "iao_charge_in_the_clean_stack": -0.81}, {"atom": "Zr10", "bonds_angstrom": {"O179": 1.936, "O195": 2.079, "O177": 2.094, "O215": 2.143, "O210": 2.222, "O91": 2.256}, "iao_charge": 1.62, "iao_charge_in_the_clean_stack": 1.64}], "new_bonds_angstrom": {"Zr1–O226": 2.06, "Zr3–O226": 2.1, "Zr6–O79": 2.05, "Zr8–O71": 2.43, "Zr9–O64": 2.37, "Zr9–O100": 2.8, "Zr10–O210": 2.22, "Zr14–O171": 2.34, "Zr19–O76": 2.81, "Zr20–O80": 2.14, "Zr35–O120": 2.27, "Zr36–O226": 2.05, "Zr39–O105": 2.41, "Zr40–O209": 2.4, "O44–Si136": 1.87}, "broken_bonds_angstrom": {"Zr1–O79": 3.41, "Zr6–O80": 3.39, "Zr9–O204": 3.09, "Zr10–O220": 3.22, "Zr11–O65": 3.28, "Zr11–O204": 2.87, "Zr17–O78": 3.06, "Zr20–O222": 3.57, "Zr24–O195": 3.22, "Zr35–O43": 3.27}, "largest_move_of_a_host_atom_angstrom": {"within 5 Å": 1.41, "beyond": 0.93}, "included_correction_for_periodic_images_eV": -0.08, "near_atoms_angstrom": {"O210": [-0.29, 0.49, -0.03], "Zr1": [0.19, -0.83, -1.63], "Zr36": [1.21, 1.8, 0.07], "O226": [1.71, 0.57, -1.49], "O215": [-1.58, 0.03, -2.12], "Zr10": [-1.87, 1.78, -0.91], "O47": [-0.92, -2.52, -0.85], "O44": [1.11, 1.42, 2.39], "O161": [-2.92, -0.86, 0.5], "O177": [-0.15, 2.98, -0.97], "O162": [2.95, 0.61, 0.91], "O179": [-2.54, 1.74, 0.9], "Si154": [2.4, 0.46, 2.44], "O43": [1.45, -2.7, -1.74], "Si126": [-3.2, 0.39, 1.5], "O224": [0.46, -0.76, -3.69], "O114": [2.44, 3.02, -1.29], "O195": [-3.7, 1.36, -1.79], "Zr3": [3.03, 1.52, -2.82], "O79": [3.33, -0.53, -2.93], "O77": [-3.9, -1.39, -2.17], "O91": [-2.97, 3.66, -1.49], "Zr24": [4.83, 1.09, 0.26], "O191": [4.94, -1.02, -0.45], "Zr35": [2.24, -1.23, -4.55], "O80": [4.8, 1.63, -1.71], "O160": [1.33, -3.2, -4.45], "O100": [-0.14, -5.08, -2.47], "O98": [4.16, -3.37, -1.96], "Zr6": [5.05, -1.6, -2.72], "Zr20": [-4.76, 3.02, -2.46], "O171": [3.77, -2.52, -4.39], "O107": [-5.2, -0.24, -4.11], "O184": [-0.8, -2.87, -6.26], "Zr9": [0.05, -4.57, -5.22], "O119": [-4.92, -3.19, -3.74], "O64": [1.84, 5.22, -4.23], "O163": [-1.83, -5.01, -4.49], "O56": [-0.03, 4.43, -5.9], "O113": [1.0, -4.66, -7.14], "Zr13": [-0.64, -3.59, -8.17], "O204": [-1.63, -5.27, -7.71], "Zr12": [-2.33, 4.13, -8.62]}}, "higher_forms_without_the_electronic_search": {"r²SCAN": [{"eV_higher": 0.56, "net_spin_moment_mu_B": 0, "new_bonds_angstrom": {"Zr1–O226": 2.06, "Zr3–O226": 2.11, "Zr6–O79": 2.04, "Zr8–O71": 2.76, "Zr9–O64": 2.45, "Zr9–O100": 2.79, "Zr10–O210": 2.24, "Zr14–O171": 2.34, "Zr20–O80": 2.2, "Zr35–O120": 2.38, "Zr36–O226": 2.03, "Zr40–O209": 2.78, "O44–Si136": 1.67}, "broken_bonds_angstrom": {"Zr1–O79": 3.31, "Zr6–O80": 2.89, "Zr9–O204": 2.99, "Zr10–O220": 3.27, "Zr11–O65": 3.11, "Si136–O207": 2.85}}]}}], "to_add_to_HSE06's_formation_energies_eV": {"with O from amorphous ZrO₂ that is in equilibrium with the element Zr": 5.16}, "agreement_of_the_functionals": {"formation_energies_of_one_sign": "4 of 5"}, "run_times": ["r²SCAN relaxation in our DFT code, 38 runs (225 to 226 atoms): 62 to 1,534 s each on 16 vCPUs (AMD EPYC, AMD EPYC 9755, Intel Xeon, Intel Xeon 6975P-C).", "search of the defect's forms with the learned potential PET-MAD, 2 runs (226 atoms): 441 to 515 s each on 16 vCPUs (Intel Xeon).", "r²SCAN single point with a search for lower states in our DFT code, 8 runs (225 to 226 atoms): 164 to 762 s each on 16 vCPUs (AMD EPYC, AMD EPYC 9755, Intel Xeon, Intel Xeon 6975P-C, Intel Xeon Platinum 8488C).", "r²SCAN rough single points on the proposed forms in our DFT code, 8 runs (226 atoms): 72 to 177 s each on 16 vCPUs (AMD EPYC, Intel Xeon).", "r²SCAN relaxation in our DFT code, 10 runs (225 to 226 atoms): 15 to 48 s each on one H100.", "relaxations with a learned potential, and not DFT, 9 runs (226 atoms): 9 to 19 s each on one shared H100.", "HSE06 relaxation in our DFT code, 9 runs (225 to 226 atoms): 379 to 3,498 s each on 16 vCPUs (AMD EPYC, Intel Xeon).", "HSE06 single point with a search for lower states in our DFT code, 6 runs (225 to 226 atoms): 636 to 3,009 s each on 32 vCPUs (AMD EPYC, Intel Xeon).", "r²SCAN single point with a search for lower states in our DFT code, 5 runs (226 atoms): 13 to 30 s each on one H100.", "HSE06 relaxation in our DFT code, 7 runs (226 to 451 atoms): 34 to 127 s each on one H100.", "HSE06 single point with a search for lower states in our DFT code, 8 runs (226 atoms): 38 to 66 s each on one H100.", "HISS single point with a search for lower states in our DFT code, 5 runs (226 atoms): 59 to 77 s each on one H100.", "HISS single point with a search for lower states in our DFT code (225 atoms): 663 s on 32 vCPUs (AMD EPYC).", "TASK single point with a search for lower states in our DFT code, 2 runs (225 to 226 atoms): 143 to 251 s each on 16 vCPUs (AMD EPYC).", "TASK single point with a search for lower states in our DFT code, 4 runs (226 atoms): 13 to 15 s each on one H100.", "HSE06 relaxation in our DFT code (450 atoms): 30 s on one H200."]}